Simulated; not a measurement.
{"step": "Ir(CH2CHCH2)(CO)3* → Ir(CO)3* + CH2CHCH2*", "face": "Ir(111)", "about": "Part of a network of reactions for the thermal atomic layer deposition of Ir on itself. The slab was cut from the crystal at rev-vdW-DF2's lattice (a = 3.859 Å), and is 11.1 Å thick, with its lowest 67% of atoms held. In rev-vdW-DF2's tests of this slab with Cl, CO and an adatom, a finer k-mesh than the energies' moved an energy of adsorption by up to 0.02 eV (1.0%), a wider cell (where the site was the same) by 0.05 eV (2.3%), and more held layers by 0.06 eV (2.9%), where the percentages are of those energies' mean size.", "method": "Plane-wave PAW DFT in our DFT code. rev-vdW-DF2 made the structures and vibrations, from starts that learned potentials proposed, and r²SCAN+rVV10, optB88-vdW and RPBE are single points on those structures. optB88-vdW is close kin to rev-vdW-DF2, so their agreement shows little, and RPBE has no dispersion, so it binds large fragments too weakly. A star marks what is adsorbed. Each fragment is alone in its cell on a clean face, where a film that grows is crowded and rough. Energies are electronic, with no zero-point energy unless they say so. The slab is Ir150, with its lowest 100 atoms held, in a cell of 1.61 nm² by 30 Å, with a dipole correction. Its k-mesh is 2×2 shifted for structures and 3×3 shifted for energies, which are extrapolated from a Gaussian smearing of 0.2 eV. Each energy had a search for lower electronic states. rev-vdW-DF2's also tested for a magnet, and the other methods have spin only where it found one. Wavenumbers are with the slab held still, so by the reduced mass the stretch of a bond to one of its atoms is too low, by up to about half where that atom is much the lighter. Reactants and products are each at their lowest found, and apart, from runs that aren't among those timed here. For a metal complex that any cycle doses, a whole silane, H2, O2, O3 and N2O, that is only among the forms in which it lands from the gas. Free molecules and solids were relaxed in rev-vdW-DF2 too, in cells and meshes of their own, and each method has one cutoff for them and the slab. Atoms count as bonded within 1.22 times the sum of their covalent radii plus 0.1 Å, and hollows of different stacking aren't told apart.", "search": "The learned potential PET-MAD began 32 scans, and refined the lowest, which it also tried at 24 other places. Another learned potential climbed from 32 copies of the lowest tops. A second search began from a low pose of Ir(CH2CHCH2)(CO)3* that DFT had relaxed. DFT tried 6 of the lowest paths, and a lower one may exist. Moves between sites and conformers are taken to be faster than the step. One calculator jumped between all these structures, which is the likely cause of any warning on its trajectory's energy.", "known_errors": ["Against 15 barriers of small molecules on Ru, Rh, Ir and NiAl, derived from measurements (three are those of functionals that match molecular beams, one of them RPBE), the mean absolute error was 0.41 eV (46% of the mean size) in rev-vdW-DF2, 0.50 (55%) in r²SCAN+rVV10, 0.35 (39%) in optB88-vdW and 0.16 (18%) in RPBE. On average rev-vdW-DF2 put the 7 from the gas 0.56 eV (77%) too low, the 5 splittings on the surface 0.29 eV (31%) too low and the 3 recombinations 0.28 eV (22%) too high. In rev-vdW-DF2, 29 differences between them of over 0.2 eV (0.87 on average) were 58% off, and 86% had the right sign. So rev-vdW-DF2 missed our pass mark (0.2 eV and 25%, with differences under 50% off and 85% right in sign). RPBE met it. Trends between faces are barely tested. No measured case had a halogen, a precursor or a large ligand, or was on Mo or a silicide.", "In all 26 whole reactions that were checked against tabulated enthalpies (of metal halides, carbonyls and RuO₄), all four methods put the way from the gaseous precursor to the film too far uphill, by a mean 1.6 to 1.9 eV a molecule (47% to 57% of the mean size). Their spread doesn't show this error, and how it's shared among the steps is unknown.", "A random 162 steps were searched again on PET-MAD alone, about three times as hard and from another seed. In rev-vdW-DF2 its top was over 0.1 eV lower (about 14% of a typical barrier) in 24, and that much higher in 11. Only 10 of the lower ones were converged saddles that lead to the products, and those were at most 0.5 eV lower.", "As a test of the program alone, VASP made r²SCAN+rVV10 single points on the same structures for 1099 steps of smaller fragments without spin. Its barriers differed from our DFT code's by a mean 0.004 eV (0.6% of their mean size), and by at most 0.03."], "outcome": "The top is a saddle that was converged on DFT's forces, with a negative curvature along its mode. DFT relaxations from its two sides gave the structures before and after it. Those could stop at 0.05 eV/Å, so either may be a shelf and no true minimum.", "top_above_the_reactants_eV": {"rev-vdW-DF2": 0.57, "r²SCAN+rVV10": 0.55, "optB88-vdW": 0.64, "RPBE": 0.96, "range": "0.41 eV, 60% of their mean size (0.09 eV without RPBE)"}, "top_above_the_free_molecule_eV": {"rev-vdW-DF2": -3.34, "r²SCAN+rVV10": -4.01, "optB88-vdW": -3.14, "RPBE": -0.83, "range": "3.18 eV, 112% of their mean size (0.87 eV without RPBE)", "signs": "agree"}, "reaction_energy_eV": {"rev-vdW-DF2": -0.43, "r²SCAN+rVV10": -0.44, "optB88-vdW": -0.51, "RPBE": -0.68, "range": "0.25 eV, 49% of their mean size (0.08 eV without RPBE)", "signs": "agree"}, "rates": {"about": "By transition-state theory, at kT/h over the highest in free energy of the top and the two sides, with no tunnelling, diffusion or count of equivalent paths. Where two fragments meet, a constant is per site, and is to be multiplied by both coverages. The adsorbate's atoms vibrate harmonically on a rigid slab, with imaginary modes and those under 50 cm⁻¹ raised to that, which understates the entropy of what is loosely bound.", "°C": [200, 300, 400], "forward": {"rev-vdW-DF2_zero_point_change_to_the_top_eV": -0.08, "rev-vdW-DF2_prefactor_over_the_top_at_300_°C_per_s": "6.9e+11", "log10_rate_constant_per_s": {"rev-vdW-DF2": [6.6, 7.5, 8.2], "r²SCAN+rVV10": [6.7, 7.6, 8.3], "optB88-vdW": [5.8, 6.9, 7.6], "RPBE": [2.4, 4.1, 5.2], "range": [4.3, 3.5, 3.1], "range_without_RPBE": [0.9, 0.7, 0.7]}}, "backward": {"rev-vdW-DF2_zero_point_change_to_the_top_eV": -0.05, "rev-vdW-DF2_prefactor_over_the_top_at_300_°C_per_s": "1.7e+10", "log10_rate_constant_per_s": {"rev-vdW-DF2": [0.2, 1.9, 3.1], "r²SCAN+rVV10": [0.3, 2.0, 3.2], "optB88-vdW": [-1.4, 0.6, 2.0], "RPBE": [-6.7, -3.8, -1.7], "range": [7.0, 5.8, 4.9], "range_without_RPBE": [1.7, 1.4, 1.2]}}, "from_the_gas": {"about": "Of an ideal gas that is trapped at every collision, and then either leaves or takes this step, on 15 sites a nm².", "collisions_per_site_and_s_at_10_Pa": [4500.0, 4100.0, 3800.0], "log10_chance_per_collision": {"rev-vdW-DF2": [0.0, 0.0, 0.0], "r²SCAN+rVV10": [0.0, 0.0, 0.0], "optB88-vdW": [0.0, 0.0, 0.0], "RPBE": [-0.1, -0.8, -1.8], "range": [0.1, 0.8, 1.8], "range_without_RPBE": [0.0, 0.0, 0.0]}}}, "in_rev-vdW-DF2": {"apart": {"Ir(CH2CHCH2)(CO)3*": "Ir to 3 Ir; C to 1 Ir (×2); C to 3 Ir", "Ir(CO)3*": "Ir to 3 Ir; C to 1 Ir", "CH2CHCH2*": "C to 1 Ir (×2)"}, "along_the_path": {"before": {"eV_against_the_top_on_the_structures_mesh": -0.34, "parting_Ir1–C2_Å": 2.13, "bonded": "Ir to 3 Ir; C to 1 Ir (×4); C to 3 Ir"}, "top": {"eV_against_the_top_on_the_structures_mesh": 0.0, "parting_Ir1–C2_Å": 2.45, "bonded": "Ir to 3 Ir; C to 1 Ir (×5); C to 3 Ir"}, "after": {"eV_against_the_top_on_the_structures_mesh": -0.42, "parting_Ir1–C2_Å": 3.46, "bonded": "Ir to 3 Ir; C to 1 Ir (×5); C to 3 Ir"}}, "at_the_top": {"bonds_to_the_slab_Å": {"Ir1–Ir(s)": [2.52, 2.64, 2.85], "C2–Ir(s)": [2.48], "C5–Ir(s)": [2.17], "C7–Ir(s)": [2.15], "C10–Ir(s)": [1.97], "C12–Ir(s)": [2.0], "C14–Ir(s)": [2.03, 2.09, 2.12]}, "own_bonds_Å": {"Ir1–C2": 2.45, "C2–C5": 1.46, "C5–C7": 1.48, "Ir1–C10": 2.1, "C10–O11": 1.18, "Ir1–C12": 1.98, "C12–O13": 1.19, "Ir1–O15": 2.21, "C14–O15": 1.26}, "bader_charge_e": -0.67, "bader_charges_e": {"Ir1": 0.52, "C2": -0.18, "C5": -0.08, "C7": -0.1, "C10": 0.83, "O11": -1.06, "C12": 0.8, "O13": -1.08, "C14": 0.49, "O15": -1.05}, "work_function_eV": {"clean": 5.75, "with_it": 5.49}, "d_band_centre_of_the_bonded_atoms_when_clean_eV": -2.13, "largest_move_of_a_slab_atom_Å": 0.28, "wavenumbers_cm-1": "137i 64 73 96 105 136 149 157 203 212 219 268 292 361 379 382 399 408 422 443 462 484 488 532 544 695 711 823 929 956 1013 1024 1148 1181 1303 1359 1373 1401 1774 1808 2847 2956 2959 3023 3058", "structure_Å": "Ir1 0.00 0.00 2.13; C2 0.03 -2.38 2.73; H3 1.03 -2.19 3.16; H4 -0.82 -2.11 3.38; C5 -0.10 -3.72 2.17; H6 0.83 -4.32 2.25; C7 -1.32 -4.55 2.18; H8 -1.19 -5.52 2.68; H9 -2.21 -4.02 2.57; C10 -0.21 2.08 2.24; O11 -0.28 2.71 3.24; C12 -1.97 -0.24 2.10; O13 -2.78 -0.32 2.97; C14 2.55 0.49 1.36; O15 2.15 0.35 2.54; Ir(s) 1.19 -0.31 -0.07; Ir(s) -0.23 2.14 0.27; Ir(s) -1.69 -0.29 0.13; Ir(s) -0.15 -2.65 0.28; Ir(s) -1.58 -4.99 0.10; Ir(s) 3.94 -0.29 0.10; Ir(s) 2.56 2.13 0.07"}}, "notes": ["Whatever has over nine atoms other than H is in a wider cell than the rest. Each energy is taken against its own cell's clean slab."], "doubts": ["Some of these results are doubtful; see the notes after them."], "notes_on_the_results": {"doubts": ["Ir(CH2CHCH2)(CO)3* has a ligand that touches its Ir only by another atom than the usual C, which is 2.81 Å away.", "Ir(CH2CHCH2)(CO)3* is 0.35 eV higher in rev-vdW-DF2 in the lowest pose found with no bond past the usual limit.", "On PET-MAD the molecule broke as it landed in 58 of 112 tries, so it probably also has a faster way to split than this one."]}, "run_times": ["a search for a fragment's poses with the learned potential PET-MAD (165 atoms): 4,742 s on 16 vCPUs (AMD EPYC).", "a search for a step's saddles with the learned potential PET-MAD, 2 runs (165 atoms): 4,121 to 4,633 s each on 16 vCPUs (AMD EPYC).", "rev-vdW-DF2 search for a saddle and its ends in our DFT code, with the learned potential PET-MAD choosing the steps, 3 runs (165 atoms): 1,607 to 12,409 s each on 16 vCPUs (AMD EPYC, Intel Xeon).", "rev-vdW-DF2 relaxation of a slab in our DFT code (150 atoms): 177 s on 16 vCPUs (AMD EPYC).", "a run of our DFT code that needed more memory, 2 runs (150 to 165 atoms): 260 to 317 s each on 16 vCPUs (AMD EPYC).", "rev-vdW-DF2 single point on a slab in our DFT code, with a search for lower electronic states, 2 runs (150 to 165 atoms): 962 to 1,555 s each on 32 vCPUs (AMD EPYC, Intel Xeon).", "r²SCAN+rVV10 single point on a slab in our DFT code, with a search for lower electronic states, 2 runs (150 to 165 atoms): 475 to 1,081 s each on 16 vCPUs (AMD EPYC, Intel Xeon).", "optB88-vdW single point on a slab in our DFT code, with a search for lower electronic states, 2 runs (150 to 165 atoms): 189 to 243 s each on 16 vCPUs (AMD EPYC).", "RPBE single point on a slab in our DFT code, with a search for lower electronic states, 2 runs (150 to 165 atoms): 123 to 288 s each on 16 vCPUs (AMD EPYC).", "rev-vdW-DF2 single point on a slab in our DFT code, with a search for lower electronic states (150 atoms): 111 s on 16 vCPUs (AMD EPYC).", "searches for saddles and their ends with a learned potential, and not DFT (165 atoms): 27 s on one shared H100.", "rev-vdW-DF2 force constants of an adsorbate by finite differences in our DFT code, 3 runs (165 atoms): 1,640 to 3,346 s each on 16 vCPUs (AMD EPYC, Intel Xeon)."]}